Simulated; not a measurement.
{"formula": "Ag3Pd3Se8", "space_group": "R-3m", "property": "electric field gradients and quadrupole couplings", "method": {"name": "r²SCAN", "program": "dft", "known_error": "In our tests on 74 crystals, 83 quadrupole couplings of various elements lay typically 10% from the measured ones, and within 25% four times in five, though small ones can be far off."}, "notes": ["The gradients are for atoms at rest. Vzz is the tensor's principal value of largest size. A site's number counts its element's sites in the structure's order."], "caution": "Some of these results are doubtful; see the notes after them.", "structure": {"cell": {"a": 7.646, "c": 18.784}, "sites": [["Ag", "3a", 0, 0, 0], ["Ag", "6c", 0, 0, 0.3764], ["Pd", "9d", 0.5, 0, 0.5], ["Se", "6c", 0, 0, 0.2358], ["Se", "18h", 0.1514, 0.8486, 0.093]], "relaxed_in": "r²SCAN", "starting_structure": "a calculated one from the Alexandria database"}, "values": {"sites": {"Ag1": {"Vzz_1e21_V_per_m2": -2.43, "asymmetry": 0.0, "Vzz_axis": "along c"}, "Ag2": {"Vzz_1e21_V_per_m2": -0.91, "asymmetry": 0.0, "Vzz_axis": "along c (towards a neighbouring Se)"}, "Pd": {"Vzz_1e21_V_per_m2": null}, "Se1": {"Vzz_1e21_V_per_m2": -2.48, "asymmetry": 0.0}, "Se2": {"Vzz_1e21_V_per_m2": -9.66, "asymmetry": 0.19}}}, "ground_state": {"method": "r²SCAN", "program": "dft", "energy_above_hull_meV_per_atom": 75, "magnetic_order": "none"}, "notes_on_the_results": {"notes": ["In 10²¹ V/m², Vzz comes out as +2.57 (asymmetry 0.92) at Pd. That isn't given as a value, since it's what is left of large parts that cancel, on which our codes have disagreed.", "By Löwdin's projections, Ag1's d orbitals hold 9.66 electrons, and dxy + dx²−y² − (dxz + dyz)/2 − dz² is +0.03, with z along the axis of Vzz; Ag2's d orbitals hold 9.80 electrons, and dxy + dx²−y² − (dxz + dyz)/2 − dz² is −0.01, with z along the axis of Vzz. These counts move charge from anions to cations, so they compare only between sites with like neighbours, and to about 0.03 electron. A positive imbalance makes Vzz more positive, but uneven p orbitals, which aren't counted, often outweigh it.", "At Se1 and Se2, a coarser mesh of k-points may change the gradient by up to a quarter, or by 0.04 × 10²¹ V/m² where it is small.", "Where the asymmetry is near 1, Vzz's sign and axis say little."]}, "run_times": {"this_property": ["r²SCAN single point with electric field gradients, 2 runs (14 atoms): 13 s (7×7×7 k-mesh) and 21 s (9×9×9 k-mesh) on 16 vCPUs (Intel Xeon).", "r²SCAN single point (14 atoms, 7×7×7 k-mesh): 20 s on 16 vCPUs (Intel Xeon).", "Together these used 14 vCPU-minutes."]}}